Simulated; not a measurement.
{"formula": "Mn3GeCl8", "space_group": "R-3m", "property": "orbital make-up of the electronic states", "method": {"name": "r²SCAN+U+rVV10 (U = 1.7 eV on Mn), with Löwdin's projections of the states", "program": "our DFT code", "known_error": "In our tests on eleven compounds of Cr to Ni, VASP's U, which acts on other orbitals than our DFT code's, gave the d states 1 to 9 points more of the valence edge, in one made the lowest empty state another band's, and moved the d states' centre up by up to 0.4 eV and the anion's p down by up to 0.6 in the five where those were compared, while another choice of orbitals often changes a share by 10 to 60% of itself."}, "notes": ["Our DFT code projects the states on free atoms' orbitals, made orthogonal by Löwdin's method, and our own script averages over energy, so counts and shares are approximate.", "A shell's centre is the mean energy of the middle 80% of its filled states, over all its element's atoms, and its marks are the means around their 10% and 90% points. Its count includes its share of the bonds, so a formally empty shell has one too.", "Energies are from the valence-band top, and states are counted down to −12 eV, or −17 for Ge 4s, Ge 4p and Cl 3p. A shell may have gaps between its marks, so its centre is a mean and needn't be a level. Weight in a distant band can pull a mark far out, and the centre too.", "The U lowers the filled states of the shell that it acts on and raises the empty ones, so these figures depend on its size.", "The shares of the highest filled and the lowest empty state are means over any states that are degenerate with them. Those within 0.3 eV can differ, since a flatter band nearby can outweigh that state.", "The rest of the states lies in shells that aren't named, such as most elements' outer s, or in no orbital, as between the atoms. Most metals' empty p shells aren't projected on, so their neighbours' counts and shares take in part of that weight.", "The remaining notes are on the crystal's structure and ground state.", "In our tests on five chlorides and bromides, the gap in r²SCAN with a U was up to 1.5 eV too narrow.", "r²SCAN+U+rVV10 can choose the wrong magnetic order, or give one to a crystal that really has none."], "values": {"filled_shells": {"Mn 3d": {"electrons_per_atom": 5.2, "centre_eV": -3.22, "lower_mark_eV": -4.6, "upper_mark_eV": -1.1}, "Ge 4s": {"electrons_per_atom": 2.0, "centre_eV": -5.67, "lower_mark_eV": -9.2, "upper_mark_eV": -0.1}, "Ge 4p": {"electrons_per_atom": 1.5, "centre_eV": null, "lower_mark_eV": null, "upper_mark_eV": -2.6}, "Cl 3p": {"electrons_per_atom": 5.5, "centre_eV": -2.95, "lower_mark_eV": -4.6, "upper_mark_eV": -1.2}}, "shares_within_0.3_eV_of_the_valence_band_top_percent": {"Cl 3p": 67, "Ge 4s": 27, "Mn 3d": 4, "the rest": 1}, "shares_within_0.3_eV_of_the_conduction_band_bottom_percent": {"Mn 3d": 71, "Ge 4p": 14, "Cl 3p": 5, "the rest": 10}, "shares_of_the_highest_filled_state_percent": {"Cl 3p": 69, "Ge 4s": 27, "Mn 3d": 3, "the rest": 1}, "shares_of_the_lowest_empty_state_percent": {"Mn 3d": 88, "Cl 3p": 1, "the rest": 11}}, "structure": {"cell": {"a": 7.492, "c": 17.425}, "sites": [["Mn", "9d", 0.5, 0, 0.5], ["Ge", "3b", 0, 0, 0.5], ["Cl", "6c", 0, 0, 0.2461], ["Cl", "18h", 0.1603, 0.8397, 0.0859]], "relaxed_in": "r²SCAN+U+rVV10 (U = 1.7 eV on Mn)", "starting_structure": "a calculated one from the Alexandria database"}, "ground_state": {"method": "r²SCAN+U+rVV10", "program": "our DFT code", "energy_above_hull_meV_per_atom": 26, "magnetic_order": "antiferromagnetic"}, "notes_on_the_results": {"notes": ["Part of Ge 4p lies far down, among the s bands, which pull its lower mark down to −15.2 eV, and can pull its centre too, which comes out at −5.53 eV, so neither is given as a value.", "The remaining notes are on the crystal's structure and ground state.", "The crystal's relaxation began in space group C2/m with 12 atoms in the primitive cell, and ended within 0.03 Å of the higher symmetry of space group R-3m."]}, "run_times": {"this_property": ["Our DFT code, r²SCAN+U+rVV10 single point with density of states (24 atoms, 4×4×4 k-mesh, 9×9×9 k-mesh for the density of states, spin-polarised): 4.3 min on 16 vCPUs (Intel Xeon)."]}}